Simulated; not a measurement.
{"formula": "Sc3Sb2S", "space_group": "P-3m1", "property": "electric field gradients and quadrupole couplings", "method": {"name": "r²SCAN", "program": "dft", "known_error": "In our tests on 74 crystals, 83 quadrupole couplings of various elements lay typically 10% from the measured ones, and within 25% four times in five, though small ones can be far off."}, "notes": ["The gradients are for atoms at rest. Vzz is the tensor's principal value of largest size. A coupling is the size of eQVzz/h, for the isotope's tabulated quadrupole moment Q (Stone, IAEA, INDC(NDS)-0833, 2021). A site's number counts its element's sites in the structure's order.", "Spin–orbit coupling is left out, which can move the gradients at and beside Sb. In our tests it moved some heavy elements' by next to nothing, and Bi's in Bi₂Se₃ by over half."], "caution": "Some of these results are doubtful; see the notes after them.", "values": {"sites": {"Sc1": {"Vzz_1e21_V_per_m2": 0.0}, "Sc2": {"Vzz_1e21_V_per_m2": 0.14, "asymmetry": 0.0, "isotope": "45Sc", "quadrupole_coupling_size_MHz": 0.753, "highest_NQR_line_MHz": 0.161}, "Sb": {"Vzz_1e21_V_per_m2": -0.89, "asymmetry": 0.0, "Vzz_axis": "along c", "isotope": "121Sb", "quadrupole_coupling_size_MHz": 11.7, "highest_NQR_line_MHz": 3.52}, "S": {"Vzz_1e21_V_per_m2": -2.53, "asymmetry": 0.0, "isotope": "33S", "quadrupole_coupling_size_MHz": 4.24, "highest_NQR_line_MHz": 2.12}}}, "structure": {"cell": {"a": 3.981, "c": 9.913}, "sites": [["Sc", "1a", 0, 0, 0], ["Sc", "2d", "1/3", "2/3", 0.3564], ["Sb", "2d", "1/3", "2/3", 0.8221], ["S", "1b", 0, 0, 0.5]], "relaxed_in": "r²SCAN", "starting_structure": "a calculated one from the Open Quantum Materials Database"}, "ground_state": {"method": "r²SCAN", "program": "dft", "energy_above_hull_meV_per_atom": 63, "magnetic_order": "none"}, "notes_on_the_results": {"notes": ["By Löwdin's projections, Sb's p orbital along the axis of Vzz holds 1.38 electrons, and the two across it 1.35 each on average. These counts move charge from anions to cations, so they compare only between sites with like neighbours, and to about 0.03 electron. In our tests an imbalance of under 0.2 electron followed the gradient poorly.", "At Sc1, Vzz is under 0.005 in size, and is counted as zero.", "At Sc2 and S, a coarser mesh of k-points may change the gradient by up to a quarter, or by 0.04 × 10²¹ V/m² where it is small."]}, "run_times": {"this_property": ["r²SCAN single point with electric field gradients (6 atoms, 3,087 k-points): 9 s on 16 vCPUs (AMD EPYC).", "r²SCAN single point with electric field gradients (6 atoms, 1,701 k-points): 17 s on 4 vCPUs (AMD EPYC).", "r²SCAN single point (6 atoms, 735 k-points): 13 s on 4 vCPUs (AMD EPYC).", "Together these used 4.4 vCPU-minutes."]}}